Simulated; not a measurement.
{"series": "Mo adatoms on metals' fcc (100) faces", "what_changes": "the substrate's metal", "about": "These values are gathered from the members' own records, and the series may have further members that aren't given here. A pair of members is compared in the methods that have both. The methods disagree on it if two put it in opposite orders, each by more than any stated margin, and it's otherwise too close to tell if one is within that margin. Signs are counted likewise. A percentage is null where the mean size is within the margin. Agreement between methods doesn't show that they're right.", "quantities": [{"quantity": "barrier for exchange with a surface atom, in eV", "methods_and_checks": ["Plane-wave PAW in the DFT code. Sites and paths were searched on a learned potential that was corrected to each member's first method, and were converged in every semilocal one, while any hybrid's values are single points. In an exchange the adatom takes a surface atom's place, and that atom becomes the adatom. On flat faces, mostly of metals, r²SCAN+rVV10's barriers have a median error of 26% against 87 measurements, which misses our mark of 20%."], "members": [{"member": "Al(100)", "note": "Its own record lists a doubt, and the adatom is only metastable on the surface.", "r²SCAN+rVV10": 0.172, "PBEsol": 0.097, "RPBE": 0.11}, {"member": "Cu(100)", "r²SCAN+rVV10": 0.941, "PBEsol": 0.758, "RPBE": 0.703}, {"member": "Rh(100)", "note": "Its own record lists a doubt.", "r²SCAN+rVV10": 0.941, "PBEsol": 1.018, "RPBE": 0.816}, {"member": "Pd(100)", "note": "Its own record lists a doubt, and the adatom is only metastable on the surface. A rearranged structure has an adsorption energy of -7.20 eV in PBEsol.", "PBEsol": 0.16, "r²SCAN+rVV10": 0.172, "RPBE": 0.033}, {"member": "Ag(100)", "r²SCAN+rVV10": 0.662, "PBEsol": 0.601, "RPBE": 0.423}, {"member": "Ir(100)", "r²SCAN+rVV10": 1.017, "PBEsol": 1.138, "RPBE": 0.889}, {"member": "Pt(100)", "note": "Its own record lists a doubt, and the adatom is only metastable on the surface. A rearranged structure has an adsorption energy of -6.48 eV in r²SCAN+rVV10.", "r²SCAN+rVV10": 0.21, "PBEsol": 0.159, "RPBE": 0.06}, {"member": "Au(100)", "note": "Its own record lists a doubt, and the adatom is only metastable on the surface. A rearranged structure has an adsorption energy of -3.85 eV in r²SCAN+rVV10.", "r²SCAN+rVV10": 0.228, "PBEsol": 0.126, "RPBE": 0.072}], "agreement": {"margin": 0.02, "all methods": {"on_each_member's_sign": {"agree": 8, "disagree": 0}, "on_each_pair's_order": {"agree": 21, "disagree": 4, "too_close_to_tell": 3}}, "PBEsol against r²SCAN+rVV10": {"on_each_member's_sign": {"agree": 8, "disagree": 0}, "on_each_pair's_order": {"agree": 23, "disagree": 1, "too_close_to_tell": 4}, "mean_difference": -0.0357, "mean_absolute_difference_as_percent_of_the_mean_size": 15.7, "mean_absolute_difference_in_changes_between_members_as_percent_of_their_mean_size": 26.0}, "RPBE against r²SCAN+rVV10": {"on_each_member's_sign": {"agree": 8, "disagree": 0}, "on_each_pair's_order": {"agree": 23, "disagree": 2, "too_close_to_tell": 3}, "mean_difference": -0.155, "mean_absolute_difference_as_percent_of_the_mean_size": 28.5, "mean_absolute_difference_in_changes_between_members_as_percent_of_their_mean_size": 15.3}}}, {"quantity": "adsorption energy, in eV", "methods_and_checks": ["Plane-wave PAW in the DFT code. Sites and paths were searched on a learned potential that was corrected to each member's first method, and were converged in every semilocal one, while any hybrid's values are single points. An adsorption energy is from the clean slab and the free atom, and is negative where the atom binds. Against 26 measured adsorption energies of metal atoms, nearly all on metals, r²SCAN+rVV10's median error is 26% (0.53 eV; always guessing the measured median gives 15%), and it binds too strongly in 21. That misses our mark of 10%."], "members": [{"member": "Al(100)", "note": "Its own record lists a doubt, and the adatom is only metastable on the surface.", "r²SCAN+rVV10": -3.436, "PBEsol": -4.683, "RPBE": -3.61}, {"member": "fcc Co(100)", "RPBE": -3.62, "r²SCAN+rVV10": -2.984}, {"member": "Cu(100)", "r²SCAN+rVV10": -2.67, "PBEsol": -3.159, "RPBE": -2.176}, {"member": "Rh(100)", "note": "Its own record lists a doubt.", "r²SCAN+rVV10": -5.425, "PBEsol": -6.458, "RPBE": -5.06}, {"member": "Pd(100)", "note": "Its own record lists a doubt, and the adatom is only metastable on the surface. A rearranged structure has an adsorption energy of -7.20 eV in PBEsol.", "PBEsol": -5.866, "r²SCAN+rVV10": -4.578, "RPBE": -4.335}, {"member": "Ag(100)", "r²SCAN+rVV10": -2.103, "PBEsol": -2.496, "RPBE": -1.642}, {"member": "Ir(100)", "r²SCAN+rVV10": -6.047, "PBEsol": -6.997, "RPBE": -5.622}, {"member": "Pt(100)", "note": "Its own record lists a doubt, and the adatom is only metastable on the surface. A rearranged structure has an adsorption energy of -6.48 eV in r²SCAN+rVV10.", "r²SCAN+rVV10": -5.937, "PBEsol": -6.794, "RPBE": -5.445}, {"member": "Au(100)", "note": "Its own record lists a doubt, and the adatom is only metastable on the surface. A rearranged structure has an adsorption energy of -3.85 eV in r²SCAN+rVV10.", "r²SCAN+rVV10": -3.081, "PBEsol": -3.653, "RPBE": -2.562}], "agreement": {"margin": 0.02, "all methods": {"on_each_member's_sign": {"agree": 9, "disagree": 0}, "on_each_pair's_order": {"agree": 34, "disagree": 1, "too_close_to_tell": 1}}, "RPBE against r²SCAN+rVV10": {"on_each_member's_sign": {"agree": 9, "disagree": 0}, "on_each_pair's_order": {"agree": 34, "disagree": 1, "too_close_to_tell": 1}, "mean_difference": 0.243, "mean_absolute_difference_as_percent_of_the_mean_size": 10.5, "mean_absolute_difference_in_changes_between_members_as_percent_of_their_mean_size": 22.6}, "PBEsol against r²SCAN+rVV10": {"on_each_member's_sign": {"agree": 8, "disagree": 0}, "on_each_pair's_order": {"agree": 28, "disagree": 0}, "mean_difference": -0.854, "mean_absolute_difference_as_percent_of_the_mean_size": 20.5, "mean_absolute_difference_in_changes_between_members_as_percent_of_their_mean_size": 22.1}}}, {"quantity": "barrier for hopping, in the easiest direction, in eV", "methods_and_checks": ["Plane-wave PAW in the DFT code. Sites and paths were searched on a learned potential that was corrected to each member's first method, and were converged in every semilocal one, while any hybrid's values are single points. A barrier for hopping is the highest saddle on the lowest route that was found from the adatom's lowest site to a copy of it, less that site's energy. On flat faces, mostly of metals, r²SCAN+rVV10's barriers have a median error of 26% against 87 measurements, which misses our mark of 20%."], "members": [{"member": "fcc Co(100)", "RPBE": 0.679, "r²SCAN+rVV10": 0.342}, {"member": "Cu(100)", "r²SCAN+rVV10": 0.429, "PBEsol": 0.58, "RPBE": 0.447}, {"member": "Rh(100)", "note": "Its own record lists a doubt.", "r²SCAN+rVV10": 1.274, "PBEsol": 1.277, "RPBE": 1.195}, {"member": "Pd(100)", "note": "Its own record lists a doubt, and the adatom is only metastable on the surface. A rearranged structure has an adsorption energy of -7.20 eV in PBEsol.", "PBEsol": 1.859, "r²SCAN+rVV10": 1.423, "RPBE": 1.541}, {"member": "Ag(100)", "r²SCAN+rVV10": 0.452, "PBEsol": 0.61, "RPBE": 0.457}, {"member": "Ir(100)", "r²SCAN+rVV10": 1.352, "PBEsol": 1.366, "RPBE": 1.252}, {"member": "Pt(100)", "note": "Its own record lists a doubt, and the adatom is only metastable on the surface. A rearranged structure has an adsorption energy of -6.48 eV in r²SCAN+rVV10.", "r²SCAN+rVV10": 1.795, "PBEsol": 1.891, "RPBE": 1.745}, {"member": "Au(100)", "note": "Its own record lists a doubt, and the adatom is only metastable on the surface. A rearranged structure has an adsorption energy of -3.85 eV in r²SCAN+rVV10.", "r²SCAN+rVV10": 0.752, "PBEsol": 1.024, "RPBE": 0.756}], "agreement": {"margin": 0.02, "r²SCAN+rVV10 against RPBE": {"on_each_member's_sign": {"agree": 8, "disagree": 0}, "on_each_pair's_order": {"agree": 25, "disagree": 2, "too_close_to_tell": 1}, "mean_difference": -0.0316, "mean_absolute_difference_as_percent_of_the_mean_size": 8.8, "mean_absolute_difference_in_changes_between_members_as_percent_of_their_mean_size": 25.5}, "PBEsol against RPBE": {"on_each_member's_sign": {"agree": 7, "disagree": 0}, "on_each_pair's_order": {"agree": 20, "disagree": 0, "too_close_to_tell": 1}, "mean_difference": 0.173, "mean_absolute_difference_as_percent_of_the_mean_size": 16.4, "mean_absolute_difference_in_changes_between_members_as_percent_of_their_mean_size": 15.8}}}]}